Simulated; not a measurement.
{"formula": "Ta4CoZn", "space_group": "P4/mcc", "property": "magnetic ground state among collinear orders", "method": {"name": "r²SCAN", "program": "dft", "known_error": "On metals of V to Ni other than oxides and halides in our tests, it told rightly whether a magnet has a net moment or is an antiferromagnet in 82 of 96, made strong magnets' net moments 14% too large on average, and gave moments to 13 of 22 that have no magnetic order. Its competing phases and elements may have used any of our builds. Put on one zero, their energies agreed within 0.13 meV per atom in nine of ten, but about one magnetic run in fifty ended in another state."}, "notes": ["The values leave out spin–orbit coupling.", "r²SCAN puts the magnetic metals Cr, Fe and Co too low in energy beside many of their compounds, so one that has been made can seem unstable, most of all where that element is among its competing phases."], "structure": {"cell": {"a": 6.211, "c": 4.977}, "sites": [["Ta", "8m", 0.1465, 0.3313, 0], ["Co", "2a", 0, 0, 0.25], ["Zn", "2c", 0.5, 0.5, 0.25]], "relaxed_in": "r²SCAN", "starting_structure": "a calculated one from the Alexandria database"}, "values": {"magnetic_order": "none", "kind_of_order_is_decided_in_this_method": true, "net_moment_μB_per_formula_unit": 0.0}, "ground_state": {"method": "r²SCAN", "program": "dft", "energy_above_hull_meV_per_atom": 37}, "notes_on_the_results": {"notes": ["No lower state came from starting with parallel or opposed spins."]}}